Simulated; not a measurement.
{"formula": "Cu6Au2Ga", "space_group": "C2/m", "property": "optical response and colour of a metal", "method": {"name": "r²SCAN", "program": "dft", "known_error": "In our tests on 21 metals, its reflectance near 633 nm missed the measured one by 4 percentage points in the median, but by 19 to 28 in copper, TiN and AuAl₂, and in an earlier test by 38 in VN."}, "notes": ["The spectrum is that of independent particles, without local fields or spin–orbit coupling. The free electrons' damping isn't calculated, but taken as 0.1 eV. The transitions between bands are smeared by 0.1 eV, and their lifetimes, which would smooth peaks and dips, are left out.", "A reflectance is a flat surface's at normal incidence, and the colour is that of its mirror reflection in daylight. They and ε are means over polarisations. The film is free-standing and has that mean ε, and the sunlight is AM1.5G. The sphere is far smaller than the wavelength, and a value for a range is a mean over photon energy.", "r²SCAN puts the filled d bands of Cu and Au too high, so any transitions from them begin too low, in a true metal by some tenths of an eV.", "The lowest plasmon is taken as the first energy at which ε₁ rises through zero with an ε₂ under 2, or under 5 if that zero is sharp."], "structure": {"cell": {"a": 7.659, "b": 4.979, "c": 6.598, "beta": 103.25}, "sites": [["Cu", "4i", 0.2489, 0, 0.4931], ["Cu", "8j", 0.0342, 0.2541, 0.6871], ["Au", "4i", 0.318, 0, 0.9133], ["Ga", "2a", 0, 0, 0]], "relaxed_in": "r²SCAN", "starting_structure": "a calculated one from the Alexandria database"}, "values": {"unscreened_plasma_energy_of_free_electrons_eV": 6.42, "least_unscreened_plasma_energy_over_polarisations_eV": 5.75, "polarisation_of_plasmon_and_onset": "in the direction in which the crystal conducts best", "lowest_plasmon_eV": null, "interband_onset_eV": null, "reflectance_percent": {"450 nm": 60, "550 nm": 68, "633 nm": 73, "650 nm": 75}, "permittivity_at_633_nm": {"ε1": -14, "ε2": 13}, "interband_ε2": {"0.5 eV": 108, "0.75 eV": 67, "1 eV": 40, "1.25 eV": 29, "1.5 eV": 20, "2 eV": 12, "3 eV": 8.0, "5 eV": 5.2}, "plasmonic_quality_−ε1/ε2_at_633_nm": 1.1, "colour_CIELAB": {"L*": 86, "a*": 1, "b*": 6, "C*": 7}, "sunlight_absorbed_by_an_opaque_piece_percent": 25, "daylight_through_a_10_nm_film_percent": 31, "width_of_hyperbolic_range_eV": 0.0, "absorption_of_a_small_sphere_in_water_um2_per_um3": {"400 to 700 nm": 21, "700 to 1350 nm": 2.6}, "mean_interband_ε2_from_800_to_2500_nm": 48}, "ground_state": {"method": "r²SCAN", "program": "dft", "energy_above_hull_meV_per_atom": 75, "magnetic_order": "none"}, "notes_on_the_results": {"notes": ["The free electrons' plasma energy is 6.42 eV (7.1 at 20° from a, 6.3 along b and 5.7 at 33° from c). The plasmon is given for light polarised in the direction in which the crystal conducts best. That polarisation's ε₁ first rises through zero at 10.61 eV, but with an ε₂ of 2.1 that is too damped to count as a plasmon. With such a loss a zero counts only if its width is under a fifth of its energy, and this one's width is more than that energy. That polarisation has no plasmon up to 22 eV.", "For light polarised in the direction in which the crystal conducts best, the ε₂ of the transitions between bands is already over 1 at 0.3 eV, the lowest energy that is looked at, so no onset is given.", "At 633 nm, depending on the polarisation, the reflectance runs from 68 to 78%, a contrast of 10 points.", "The absorption of a small sphere of it in water has no strong, clear peak between 0.5 and 5 eV, but rises to 85 μm² per μm³ by 5 eV. The sphere's plasmon needs ε₁ near −3.5 and a small ε₂."]}, "run_times": {"this_property": ["r²SCAN single point with independent-particle optics (9 atoms, 576 k-points, 144-point k-mesh for the optics, 123 bands, k·p interpolation between the k-points): 48 s on 16 vCPUs (AMD EPYC)."]}}